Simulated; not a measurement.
{"formula": "SrPd3B", "space_group": "I4mm", "property": "relaxed structure and formation energy", "method": {"name": "r²SCAN", "program": "dft", "known_error": "On alloys and other crystals with few anions or none in our tests, it missed measured formation enthalpies by 0.05 eV per atom and volumes by 1.5% on average. Its competing phases and elements may have used any of our builds. Put on one zero, their energies agreed within 0.13 meV per atom in nine of ten, but about one magnetic run in fifty ended in another state."}, "notes": ["A learned potential took the relaxation's first steps, and DFT finished it. No distortion of lower symmetry was looked for, except any that an order of spins or orbitals brings, so the crystal may be unstable against one.", "The hull is built from a list of measured and predicted phases of these elements, in the same method. Most of those were relaxed by a learned potential and then loosely by DFT, which in a few left the potential's cell as it was.", "In our tests the cohesive energies of 22 transition metals missed by 0.4 eV per atom on average, and a compound carries its elements' errors in proportion.", "The states at the Fermi level are averaged over about 0.1 eV.", "A label such as Pd1 counts that element's sites, in the structure's order."], "values": {"formation_energy_eV_per_atom": -0.484, "energy_above_hull_meV_per_atom": 91, "cohesive_energy_eV_per_atom": 4.54, "band_gap_eV": 0.0, "states_at_fermi_level_per_eV_per_atom": 0.35, "unenhanced_sommerfeld_coefficient_mJ_per_K2_per_mol_of_atoms": 0.82, "density_g_per_cm3": 8.38, "volume_Å3_per_atom": 16.55, "magnetic_order": "none", "dimensions_of_bonding": 3, "is_polar": true, "nearest_neighbours_Å": {"Pd–B": 2.09, "Sr–Pd": 2.93}, "neighbours": {"Sr": "12 Pd (4 at 2.93, 4 at 3.16 and 4 at 3.26 Å)", "Pd1": "1 B at 2.09 Å, 4 Pd at 2.89 Å and 4 Sr at 2.93 Å", "Pd2": "2 B at 2.20 Å (137° apart), 6 Pd at 2.89 Å and 4 Sr (2 at 3.16 and 2 at 3.26 Å)", "B": "5 Pd (1 at 2.09 and 4 at 2.20 Å) [BPd₅ square pyramid]"}, "lowest_mixture_of_other_formulas": [{"formula": "SrPd4B", "space_group": "Pnma", "share_of_atoms": 0.686, "formation_energy_eV_per_atom": -0.554, "structure_is_from": "the Materials Project"}, {"formula": "SrPd2", "space_group": "Fd-3m", "share_of_atoms": 0.214, "formation_energy_eV_per_atom": -0.661, "structure_is_from": "the Materials Project"}, {"formula": "SrB6", "space_group": "Pm-3m", "share_of_atoms": 0.1, "formation_energy_eV_per_atom": -0.527, "structure_is_from": "the Materials Project"}], "energy_above_that_mixture_meV_per_atom": 91}, "structure": {"cell": {"a": 4.089, "c": 9.897}, "sites": [["Sr", "2a", 0, 0, 0], ["Pd", "2a", 0, 0, 0.4505], ["Pd", "4b", 0, 0.5, 0.2438], ["B", "2a", 0, 0, 0.6618]], "relaxed_in": "r²SCAN", "before_relaxation": {"source": "a calculated one from the Alexandria database", "space_group": "I4mm", "cell": {"a": 4.131, "c": 9.939}, "sites": [["Sr", "2a", 0, 0, 0], ["Pd", "2a", 0, 0, 0.4521], ["Pd", "4b", 0, 0.5, 0.2438], ["B", "2a", 0, 0, 0.6629]]}}, "notes_on_the_results": {"notes": ["The formation energy is relative to fcc Sr (ferromagnetic in r²SCAN, unlike the real metal; the moments lower that metal by about 8 meV per Sr atom), fcc Pd (ferromagnetic in r²SCAN, unlike the real metal; the moments lower that metal by about 10 meV per Pd atom) and α-rhombohedral B.", "Another structure of this formula, one built by analogy with a form of CaPd₃B, in space group Pm-3m, lies 20 meV per atom above the crystal.", "No lower state came from starting with parallel or opposed spins."]}, "run_times": {"relaxation_and_ground_state": ["The learned potential PET-MAD, first guess at the structure, which DFT may not use (5 atoms): 16 s on 4 vCPUs (AMD EPYC).", "r²SCAN single point, 11 runs: from 6 s (5 atoms, 400 k-points, light settings) to 33 s (10 atoms, 216 k-points, spin-polarised, light settings) on 4 vCPUs (Intel Xeon), summing to 2.2 min.", "r²SCAN single point (10 atoms, 256 k-points, spin-polarised, light settings): 19 s on 16 vCPUs (Intel Xeon).", "r²SCAN relaxation (5 atoms, 512 k-points, 5 steps): 21 s on 4 vCPUs (Intel Xeon).", "r²SCAN single point with band energies (5 atoms, 512 k-points, bands at 284 k-points): 24 s on 4 vCPUs (Intel Xeon).", "Together these used 18 vCPU-minutes."]}}